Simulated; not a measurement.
{"film": "amorphous In–Ga–Zn oxide (In:Ga:Zn = 2:1:3)", "defect": "one or two trapped holes", "series": "Trapped holes in amorphous In–Ga–Zn oxide (In:Ga:Zn = 2:1:3), from site to site", "method": "Plane-wave PAW DFT in our DFT code, at the one k-point (¼, ¼, ¼) and at the film's own fixed lattice. r²SCAN found the structures, with the middle of a smooth cutoff at 330 eV in the searches and then at 540 eV. HSE06, DD-PBE0 and HISS are single points at those structures, at 510 eV. DD-PBE0 has 1/ε∞ = 0.26 of exact exchange, by the film's calculated ε∞, and HISS is a double range-separated hybrid. An even number of electrons was relaxed without spin, and then tested for a lower magnetic state in r²SCAN, but not in the hybrids. \"HSE06, relaxed\" is no single point, but has each structure converged again in HSE06. At each charge DFT relaxed starting structures about the site. Where a first round of those gave a form of the wanted sort, with an even number of electrons, a learned potential proposed more. The lowest form of that sort was taken, which needn't be the lowest in the cell. Where hops were searched, it then settled, step by step, into any lower minimum that it reaches with its charge kept, either over less than 0.2 eV or, if that minimum is no hop away, by a way no higher than its lowest hop. The film wasn't annealed about it. No atom comes or goes, and charge 0 is the perfect film. At +2 two O are bonded, as a peroxide. The first starts lay within about 3.5 Å of the chosen O, and were followed wherever they relaxed to. At +1 one hole is trapped, within 4.2 Å of the chosen O, and may lie on other atoms. A single hole counts as trapped if two atoms have at least 0.45 of its spin in r²SCAN, by Hirshfeld's moments. r²SCAN tends to spread a hole, and to distort the film too little about it. It may find none where a hybrid would, and the hybrids' single points may bind one too weakly. That, or a missed form, would make the correlation energy U too low. So a hole was also relaxed in HSE06 directly, with the metals pushed back from one O near the defect, and the spin set there. It began from r²SCAN's lowest minimum, or from the form with no hole, and r²SCAN's starts may include its result. In \"HSE06, relaxed\", levels and comparisons between sites take the lower of the two forms, unless that hole went over 4.2 Å away. Where it's over 0.1 eV the lower, those comparisons leave out the other methods' values that involve this charge, as a film's means always do. They leave out those values in every method where HSE06's hole didn't stay at the defect, and r²SCAN's lies over 0.2 eV above one that spread or went elsewhere. A formation energy has the Fermi level at the same method's conduction edge and has Kumagai and Oba's correction for a charge's images. A level (q/q′) is the Fermi level at which those charges' lowest forms tie. Unless they say otherwise, levels are counted from the same method's conduction edge in the perfect cell, with its atoms at rest, so a positive one is in the band. The valence edge is that cell's highest filled level, and a level under it means that the holes would rather be in the band. Two charges' forms may lie at different places, and what is calculated from both then includes the energy of that move. The edges are from a 2×2×2 mesh through Γ. Electrons that spread over more than a quarter of the atoms are the band's, and give no value. Atoms' charges and spins, lengths and harmonic wavenumbers are r²SCAN's, the last with all but the defect's own atoms held. A free energy adds the ideal gases, those atoms' modes and an O₂'s spin states, less the chosen O's three modes for each O of the film that those atoms include or replace, and no other change in the film's vibrations or edges. To see whether the glass itself had relaxed, each of r²SCAN's forms was undone and relaxed, which can miss a gain. A form one hop away wasn't, and may include one. It's the end of a hop that was recorded, and others may end lower. In, Ga and Zn count as bonded to O, F or N within 2.65, 2.35 and 2.5 Å, and to Cl within 0.35 more. Two anions are bonded within 2.1 Å, or 2.3 with Cl. A metal's count of O leaves out an added O₂. Its bond to O is broken or made if it passes that length by 0.15 Å on both sides. Coordinates are in Å from the middle of the defect's anions, or from the O that has most of a lone hole, as are a form's distances to the chosen site and to other forms. The film's change leaves out any atom that is added or taken out, with its bonds.", "film's_making": "The film is modelled by 7 cubic, periodic and stoichiometric cells of 162 atoms, with no surface and no hydrogen of their own. A learned potential cooled each from a melt, at 10 K/ps from 1,900 to 700 K, at no pressure. 3 more of this film's cells were dropped for beginning to crystallise. r²SCAN relaxed the cells to zero pressure, though a cube keeps a shear stress of about 1 GPa, and aged them: it put a vacancy (neutral, and +2) or a proton at each O, or a hydride beside each metal atom, relaxed, undid that and relaxed again, and kept any form that was over 0.04 eV lower with no O–O or metal–metal bond. A wider search can still find lower ones. A sputtered or ALD film isn't made so, and its structure may differ.", "known_errors": "At 30 sites of ten such defects in three compositions, r²SCAN's search was repeated with up to twice the starts and other random shakes. Of their 55 forms, 51 kept their energy within 0.05 eV. The other four differed by 0.3 to 0.5 eV (20 to 35% of r²SCAN's mean gap), two each way, so a search can miss a lower form. In cells four times as large, relaxed again in r²SCAN at the lower cutoff and with no new search, 55 formation energies moved by 0.13 eV, and 39 levels by 0.12 (root mean squares; both about 9% of that gap). Those of charged added O, of two holes and of two trapped electrons moved by up to 0.5. One lone hole spread further there. At the same structures, 16 r²SCAN levels differed in VASP by 0.04 eV, and 47 formation energies by 0.08 (root mean squares; 3 and 6% of that gap). From each method's conduction edge, 27 two-electron levels of added O, and of N, F or Cl in an O's place, lay on average 0.60 eV higher in r²SCAN than in the RPA with G₀W₀'s edge, and 0.42 higher in HSE06 (20 and 14% of G₀W₀'s gap). DD-PBE0's and HISS's differed from the RPA's by 2 and 4% of it (root mean squares).", "lab_check": "No energy or level of this defect in an amorphous film was compared with a measurement, so those and their trends with composition are unchecked. We found no sound measured energy of a peroxide of In, Ga or Zn. In crystals, the enthalpies of making Li₂O₂, SrO₂ and BaO₂ from their metals' oxides and O₂ were compared with measured ones, at 298 K and with r²SCAN's harmonic modes. HSE06's were too high by 0.29 eV for each added O (a root mean square; 49% of their size), which misses our bar of 0.2 eV, DD-PBE0's by 49%, HISS's by 41% and r²SCAN's by 27%. HSE06's changes between metals were off by 17% of the measured changes, within our bar of 50%. In crystalline β-Ga₂O₃ a spin resonance is put down to a hole that traps itself on one O, though that is disputed. r²SCAN's search found none there, which is a miss. HSE06's direct relaxation was added after that, and so doesn't count, but traps one, with its level 0.14 eV (3% of the gap) over the valence edge. HSE06's gap of amorphous InGaZnO₄ is 21% under measured ones, and DD-PBE0's and HISS's are 8 to 9% over.", "cell": {"atoms": "In24 Ga12 Zn36 O90", "side_Å": 12.63, "film's_density_g/cm³": 6.06}, "site": "cell 4, site 81, an O that was chosen for having the largest share of its cell's highest filled level in r²SCAN", "that_O_in_the_perfect_film": {"its_metals_(and_how_many_O_each_has)": "Zn at 1.89 Å (5 O), Zn at 1.92 Å (4 O), Zn at 1.96 Å (4 O), In at 2.11 Å (6 O)", "Bader_charge_e": -1.28, "electron's_potential_energy_over_the_mean_at_O_eV": 0.46, "atoms_within_3.5_Å_of_it_xyz": "O 0.00 0.00 0.00; Zn -0.76 1.29 1.15; Zn -1.10 -1.54 -0.31; Zn 1.51 -0.68 1.05; In 1.16 0.99 -1.46; O 2.51 -0.55 -0.65; O 1.49 1.20 2.01; O -2.53 1.17 -0.02; O 0.43 -2.77 -0.95; O -0.45 2.32 -1.87; O -2.06 -1.12 -1.97; O -2.20 -1.76 1.33; O 0.90 -1.56 2.60; O 0.68 -0.54 -3.12; O -1.41 0.67 2.86; Zn 1.81 -1.84 -1.99; O 1.68 2.88 -0.51"}, "cell's_gap_eV": {"r²SCAN": 1.13, "HSE06": 2.23, "DD-PBE0": 3.02, "HISS": 3.15, "HSE06, relaxed": 2.29}, "calculated_static_permittivity_in_the_correction": 14.4, "charges": [{"charge": "+2", "starting_structures": "52, of which 4 shared their charge with a band, or had no bond to hold it", "it_is": "a peroxide ion", "bonds": ["O–O at 1.518 Å"], "its_anions": [{"atom": "O", "its_metals_(and_how_many_O_each_has)": "In at 2.20 Å (5 O), In at 2.23 Å (5 O), In at 2.41 Å (6 O)", "Bader_charge_e": -0.74}, {"atom": "O", "its_metals_(and_how_many_O_each_has)": "Zn at 2.05 Å (4 O), In at 2.11 Å (6 O)", "Bader_charge_e": -0.67}], "from_the_chosen_site_Å": 3.43, "film's_change": {"furthest_move": "O by 1.39 Å", "move_over_0.5_Å": "6 O, 1 Zn and 1 In", "bonds_broken": "3 In–O and 3 Zn–O", "bonds_made": "2 In–O and 1 Zn–O"}, "atoms_within_3.5_Å_xyz": "O -0.63 -0.33 0.26; O 0.63 0.33 -0.26; In -0.07 -0.51 -2.07; Zn 1.14 2.19 0.45; In -2.31 1.09 0.10; In -0.26 -1.58 2.07; O -0.64 2.33 1.13; Zn 2.62 0.27 1.48; O 1.19 -2.23 -1.89; O 1.48 -0.46 2.84; O 3.13 -1.07 0.23; O -1.72 0.66 -2.76; Zn 2.14 -2.66 -0.21", "its_own_atoms'_wavenumbers_cm⁻¹": [794, 508, 428, 288, 249, 221], "formation_energy_eV": {"r²SCAN": 2.22, "HSE06": 2.44, "DD-PBE0": 3.13, "HISS": 3.22, "HSE06, relaxed": 2.52}, "of_which_the_images'_correction_in_r²SCAN_eV": 0.36}, {"charge": "+1", "starting_structures": "11", "atoms_with_at_least_0.1_of_the_hole's_spin": [{"atom": "O", "its_metals_(and_how_many_O_each_has)": "Zn at 2.11 Å (5 O), Zn at 2.14 Å (5 O), In at 2.19 Å (5 O), In at 2.23 Å (6 O)", "Bader_charge_e": -1.09, "spin": 0.31}, {"atom": "O", "its_metals_(and_how_many_O_each_has)": "Zn at 1.92 Å (5 O), Zn at 1.98 Å (5 O), Zn at 2.01 Å (4 O), In at 2.17 Å (6 O)", "Bader_charge_e": -1.11, "spin": 0.3, "from_the_first_Å": 2.57}, {"atom": "O", "its_metals_(and_how_many_O_each_has)": "Zn at 1.93 Å (4 O), Zn at 1.98 Å (4 O), Zn at 2.02 Å (4 O), In at 2.19 Å (6 O)", "Bader_charge_e": -1.21, "spin": 0.12, "from_the_first_Å": 5.11}], "from_the_chosen_site_Å": 2.67, "film's_change": {"furthest_move": "O by 0.16 Å"}, "atoms_within_3.5_Å_xyz": "O 0.00 0.00 0.00; Zn 0.48 2.05 -0.05; Zn 1.72 0.23 1.25; In -1.20 -1.17 1.41; In -0.97 -0.52 -1.93; O 2.32 -1.10 -0.01; O -1.32 2.27 0.63; O -2.57 -0.82 -0.36; O 1.89 1.27 -1.80; O 0.34 -2.23 -1.98; Zn 1.26 -2.75 -0.32; O 1.03 -0.44 2.90; O 0.21 -2.88 1.36; O 1.93 2.18 1.42", "formation_energy_eV": {"r²SCAN": 1.22, "HSE06": 1.85, "DD-PBE0": 2.23, "HISS": 2.51, "HSE06, relaxed": 1.78}, "of_which_the_images'_correction_in_r²SCAN_eV": 0.1, "the_hole_as_it_relaxed_in_HSE06_directly,_with_that_method's_lengths_and_spins": {"atoms_with_at_least_0.1_of_the_hole's_spin": [{"atom": "O", "its_metals_(and_how_many_O_each_has)": "Zn at 2.18 Å (5 O), In at 2.26 Å (5 O), Zn at 2.26 Å (5 O), In at 2.28 Å (6 O)", "spin": 0.67}, {"atom": "O", "its_metals_(and_how_many_O_each_has)": "Zn at 1.92 Å (5 O), Zn at 1.96 Å (4 O), Zn at 2.06 Å (4 O), In at 2.15 Å (6 O)", "spin": 0.22, "from_the_first_Å": 2.42}], "from_the_chosen_site_Å": 2.67, "from_the_other_charges'_forms_Å": {"+2": 0.8}, "film's_change": {"furthest_move": "O by 0.25 Å"}, "formation_energy_eV": {"HSE06, relaxed": 1.78}}}], "between_the_charges'_forms_in_r²SCAN_Å": {"+2 and +1": 0.8}, "levels_from_the_conduction_edge_eV": {"(+2/0)": {"r²SCAN": -1.11, "HSE06": -1.22, "DD-PBE0": -1.56, "HISS": -1.61, "HSE06, relaxed": -1.26}, "(+2/+1)": {"r²SCAN": -1.0, "HSE06": -0.59, "DD-PBE0": -0.9, "HISS": -0.71, "HSE06, relaxed": -0.73}, "(+1/0)": {"r²SCAN": -1.22, "HSE06": -1.85, "DD-PBE0": -2.23, "HISS": -2.51, "HSE06, relaxed": -1.78}}, "those_levels_over_the_valence_edge_eV": {"(+2/0)": {"r²SCAN": 0.02, "HSE06": 1.01, "DD-PBE0": 1.45, "HISS": 1.54, "HSE06, relaxed": 1.03}, "(+2/+1)": {"r²SCAN": 0.13, "HSE06": 1.64, "DD-PBE0": 2.11, "HISS": 2.43, "HSE06, relaxed": 1.56}, "(+1/0)": {"r²SCAN": -0.09, "HSE06": 0.38, "DD-PBE0": 0.79, "HISS": 0.64, "HSE06, relaxed": 0.51}}, "correlation_energy_U,_the_second_electron's_level_less_the_first's_eV": {"r²SCAN": -0.22, "HSE06": -1.26, "DD-PBE0": -1.33, "HISS": -1.79, "HSE06, relaxed": -1.05}, "notes": ["In r²SCAN the level (+1/0) is under the valence edge, so that charge's holes would rather be in the band."], "note_on_the_runs": "A run of rough relaxations has up to four, with the time of all and the steps of the longest.", "run_times": ["rough r²SCAN relaxations of a search, in our DFT code, 33 runs (162 atoms): 91 to 1,233 s each on 4 vCPUs (AMD EPYC, Intel Xeon).", "relaxations with a learned potential, and not DFT (162 atoms): 6 s on one shared H100.", "r²SCAN relaxation and single point, in our DFT code, 3 runs (162 atoms): 224 to 509 s each on 8 vCPUs (AMD EPYC, Intel Xeon).", "single points in HSE06, DD-PBE0, HISS, with the search for lower states, in our DFT code, 2 runs (162 atoms): 59 to 123 s each on one H100.", "HSE06 relaxation and single point, in our DFT code, 3 runs (162 atoms): 21 to 74 s each on one H100.", "r²SCAN force constants by finite differences, in our DFT code, 2 runs (162 atoms): 154 to 559 s each on 8 vCPUs (AMD EPYC, Intel Xeon).", "r²SCAN relaxation and single point, in our DFT code (162 atoms): 18 s on one H200.", "rough r²SCAN relaxations of a search, in our DFT code (162 atoms): 7 s on one H200.", "single points in HSE06, DD-PBE0, HISS, with the search for lower states, in our DFT code (162 atoms): 35 s on one H200.", "HSE06 relaxation and single point, in our DFT code (162 atoms): 26 s on one H200.", "single points in r²SCAN, HSE06, DD-PBE0, HISS, with the search for lower states, in our DFT code (162 atoms): 97 s on one H200.", "single points in HSE06, with the search for lower states, in our DFT code (162 atoms): 31 s on one H200."]}